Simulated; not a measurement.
{"formula": "Na3Li2NpO6", "space_group": "C2/m", "property": "refractive index and optical absorption", "method": {"name": "r²SCAN by independent particles, moved to HSE06's gap, without excitons, local fields, phonons or spin–orbit coupling", "program": "dft", "known_error": "In our tests on 54 crystals with direct gaps over 1.2 eV, it missed the refractive index measured below the gap by 3% on average, while Abbe numbers were about a quarter too high, and absorption near the edge was often only half the measured."}, "notes": ["The onsets share the error of HSE06's gap. In our three tests on gaps that end in an empty f level, HSE06 without spin–orbit coupling lay 0 to 1.1 eV above the measured optical gap.", "Coordinates of k are in the reciprocal axes of the conventional cell.", "The remaining notes are on the crystal's structure and ground state.", "Where empty 5f levels set the gap, that in r²SCAN can be far narrower than a hybrid functional's, and we haven't tested it against measurement.", "With spin–orbit coupling a gap in r²SCAN is usually too narrow, so it needn't be nearer the real one than the gap without."], "caution": "Some of these results are doubtful; see the notes after them.", "structure": {"cell": {"a": 5.406, "b": 9.414, "c": 5.632, "beta": 108.13}, "sites": [["Na", "2a", 0, 0, 0], ["Na", "4g", 0, 0.3195, 0], ["Li", "4h", 0, 0.1681, 0.5], ["Np", "2d", 0, 0.5, 0.5], ["O", "4i", 0.2663, 0, 0.7142], ["O", "8j", 0.2263, 0.3458, 0.7125]], "relaxed_in": "r²SCAN", "starting_structure": "a calculated one from the Alexandria database"}, "values": {"refractive_index_at_long_wavelengths": 1.93, "electronic_permittivity": 3.72, "refractive_index_at_589_nm": 1.99, "refractive_index_at_589_nm_by_polarisation": {"nearly perpendicular to the ab plane": 1.96, "along b": 2.01, "at 6° from a": 2.01}, "birefringence_at_long_wavelengths": 0.046, "birefringence_at_589_nm": 0.056, "abbe_number": 19, "onset_of_direct_absorption_at_1_per_μm_eV": 3.22, "onset_above_band_gap_eV": 0.07, "onset_of_direct_absorption_at_10_per_μm_eV": 4.28, "direct_absorption_at_589_nm_per_μm": 0, "efficiency_of_an_ideal_solar_cell_0.5_μm_thick_by_direct_absorption_percent": 2.3}, "ground_state": {"method": "r²SCAN", "program": "dft", "energy_above_hull_meV_per_atom": 8, "magnetic_order": "none"}, "notes_on_the_results": {"notes": ["Every transition is moved up by 1.78 eV, which makes the least direct gap 3.17 eV, as in HSE06. That is also its band gap, to within 0.02 eV.", "The transition across r²SCAN's least direct gap, at a point near k = (0.42, 0.03, −0.39), is forbidden or nearly so: its Kane energy 2|p|²/m is under 0.01 eV. No transition at that point up to 3.0 eV higher has a mean Kane energy of 1 eV.", "The polarisations' onsets lie close together: their spread, from where one reaches 1 per μm to where all do, is 0.06 eV.", "Up to 10 eV, the mean ε₂, smoothed by 0.1 eV, has 5 peaks, of which the lowest in energy and the most prominent are 0.29 at 3.4 eV, 6.6 at 4.9 eV, 9.0 at 7.6 eV and 5.1 at 8.8 eV.", "Sunlight (AM1.5G) offers 1.2 mA/cm² above the band gap of 3.16 eV, of which a film 500 nm thick on a mirror, with no reflection at its front, absorbs 0.9. With only the radiative loss of a perfect absorber with that gap, a film's efficiency would be 2.3%. That is as uncertain as the absorption near the edge.", "The shift exceeds the gap that it corrects, so the strength of the absorption near the edge is uncertain. With an empty 5f shell, the real absorption can begin far under HSE06's gap. UO₃'s begins about 1 eV under it (Wei et al., Chem. Sci. 16, 6744, 2025), and uranyl salts absorb from 2.5 eV (Skrodzki et al., Sci. Rep. 8, 11629, 2018), though our HSE06 gives UO₂F₂ a gap of 5.0 eV. If p, d or f levels of Np form a band edge, spin–orbit coupling mixes them, which can brighten a weak or forbidden transition, though not one that parity forbids. r²SCAN misplaces the f levels of Np, so the transitions from or to them are unreliable.", "Spin–orbit coupling, which is left out, narrows the least direct gap by 0.29 eV, and may move the onsets by as much."]}, "run_times": {"this_property": ["HSE06 single point with band energies (12 atoms, 5×5×5 k-mesh, bands at 9 k-points): 2.9 min on 16 vCPUs (Intel Xeon).", "r²SCAN single point with independent-particle optics, 2 runs (12 atoms, 5×5×5 k-mesh): 10 s (1 k-point for the optics, 28 empty bands) and 3.7 min (45 empty bands, k·p interpolation between the k-points) on 4 vCPUs (Intel Xeon).", "Together these used 61 vCPU-minutes."]}}